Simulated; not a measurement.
{"material": "amorphous Lu₀.₈Sc₀.₂O₁.₅ on GaN", "family": "amorphous insulators on GaN and silicon carbide", "design": {"channel": "GaN", "host": "Lu", "guest": "Sc", "share": 0.2, "nitrogen": 0}, "what": "one periodic stack of amorphous Lu₀.₈Sc₀.₂O₁.₅ and GaN(0001), with two interfaces", "formula": "Ga120Lu32Sc8H18N120O69", "method": "Quenched from the melt with the learned potential PET-MAD, and partly relaxed in r²SCAN with the channel's inner planes held. The barriers use this stack's line-up, HSE06 edges for the channel, and dielectric-dependent PBE0 edges for the vibrating glass. The channel is two mirrored halves, whose backs are capped with hydrogen and face each other across a gap.", "check_against_measurements": {"summary": "Barriers for holes were compared with 18 photoemission values from three groups, mostly of simple oxides on GaN. A change of insulator within one group's values was 0.63 eV off, against 1.03 eV for predicting no change, but among the metal oxides alone it was hardly better than predicting no change. Barriers for electrons failed the same check (1.6 eV off, no better than no change), and oxynitrides, the interface's own dipole and the other properties are unchecked.", "properties": {"barrier for holes": {"bar": "missed, with an error in a change of 0.63 eV, where 0.5 was allowed and predicting no change gives 1.03", "least_change_taken_as_resolved": "0.65 eV"}}, "failed": {"barrier for electrons": "an error in a change of 1.63 eV, against a bar of 0.50 and 1.60 for predicting no change"}}, "known_limit": "Against 12 measured cases on GaN and SiC, ten of this method's conduction edges were within about 0.8 eV, as often high as low. MgO's was about 3 eV too low, and that of an oxide of Al and Ti 1.5 eV too high. So a change in the barrier for electrons between insulators was no better than predicting none.", "caveats": ["By our own rule, a cell is partly crystallised if its cations' strongest Bragg peak is over half a perfect crystal's. Glassy ones have 0.15 to 0.4 of it, and some lie between.", "The hybrid's gaps of these glasses can miss those of real films by about 2 eV either way. Silica's is 9.9 eV against a measured 8.9 (Afanas'ev and Stesmans, 2000), and MgO's barriers on GaN are 2.3 eV for holes and 0.1 for electrons, against a measured 1.2 and 2.8 (Supardan and colleagues, 2019)."], "quench_ps": 13.8, "partly_crystallised": false, "strongest_bragg_peak_of_the_cations": 0.421, "barriers_ev": {"electrons": 1.082, "holes": 1.53}, "r2scan_gap_at_one_k_point_ev": 2.279, "largest_force_left_ev_angstrom": 0.03, "structure_from_learned_potential": {"lattice_angstrom": [[9.567, 5.524, 0.0], [-9.567, 5.524, 0.0], [0.0, 0.0, 44.936]], "sites_fractional": [["Ga", 0.0021, 0.5024, 0.6247], ["Ga", 0.1625, 0.8324, 0.6243], ["Ga", 0.999, 0.0021, 0.6243], ["Ga", 0.1668, 0.3365, 0.6235], ["Ga", 0.3315, 0.6702, 0.624], ["Ga", 0.336, 0.1702, 0.6246], ["Ga", 0.4995, 0.5031, 0.6236], ["Ga", 0.6644, 0.8363, 0.6232], ["Ga", 0.497, 0.002, 0.6233], ["Ga", 0.6678, 0.3395, 0.6244], ["Ga", 0.8315, 0.6716, 0.6241], ["Ga", 0.8348, 0.1691, 0.6237], ["N", 0.1654, 0.6682, 0.6098], ["N", 0.3308, 0.0018, 0.61], ["N", 0.1679, 0.1688, 0.6108], ["N", 0.3324, 0.503, 0.6097], ["N", 0.4981, 0.8366, 0.6096], ["N", 0.5005, 0.3356, 0.61], ["N", 0.6649, 0.6692, 0.6096], ["N", 0.8334, 0.0025, 0.6096], ["N", 0.6658, 0.1702, 0.6107], ["N", 0.8348, 0.5047, 0.6107], ["N", 0.9984, 0.836, 0.6099], ["N", 0.0008, 0.336, 0.6096], ["Ga", 0.1665, 0.6667, 0.5666], ["Ga", 0.3328, 0.0001, 0.5666], ["Ga", 0.1669, 0.1668, 0.5668], ["Ga", 0.3332, 0.5005, 0.5665], ["Ga", 0.4996, 0.8335, 0.5663], ["Ga", 0.5001, 0.3334, 0.5666], ["Ga", 0.6666, 0.6669, 0.5663], ["Ga", 0.8336, 0.0004, 0.5664], ["Ga", 0.6666, 0.1672, 0.5668], ["Ga", 0.8338, 0.5007, 0.5669], ["Ga", 0.9999, 0.8337, 0.5666], ["Ga", 0.0002, 0.3339, 0.5664], ["N", 0.0, 0.5, 0.5523], ["N", 0.1667, 0.8333, 0.5523], ["N", 0.0, 0.0, 0.5523], ["N", 0.1667, 0.3333, 0.5523], ["N", 0.3333, 0.6667, 0.5523], ["N", 0.3333, 0.1667, 0.5523], ["N", 0.5, 0.5, 0.5523], ["N", 0.6667, 0.8333, 0.5523], ["N", 0.5, 0.0, 0.5523], ["N", 0.6667, 0.3333, 0.5523], ["N", 0.8333, 0.6667, 0.5523], ["N", 0.8333, 0.1667, 0.5523], ["Ga", 0.0, 0.5, 0.5088], ["Ga", 0.1667, 0.8333, 0.5088], ["Ga", 0.0, 0.0, 0.5088], ["Ga", 0.1667, 0.3333, 0.5088], ["Ga", 0.3333, 0.6667, 0.5088], ["Ga", 0.3333, 0.1667, 0.5088], ["Ga", 0.5, 0.5, 0.5088], ["Ga", 0.6667, 0.8333, 0.5088], ["Ga", 0.5, 0.0, 0.5088], ["Ga", 0.6667, 0.3333, 0.5088], ["Ga", 0.8333, 0.6667, 0.5088], ["Ga", 0.8333, 0.1667, 0.5088], ["N", 0.1667, 0.6667, 0.4945], ["N", 0.3333, 1.0, 0.4945], ["N", 0.1667, 0.1667, 0.4945], ["N", 0.3333, 0.5, 0.4945], ["N", 0.5, 0.8333, 0.4945], ["N", 0.5, 0.3333, 0.4945], ["N", 0.6667, 0.6667, 0.4945], ["N", 0.8333, 1.0, 0.4945], ["N", 0.6667, 0.1667, 0.4945], ["N", 0.8333, 0.5, 0.4945], ["N", 0.0, 0.8333, 0.4945], ["N", 1.0, 0.3333, 0.4945], ["Ga", 0.1667, 0.6667, 0.451], ["Ga", 0.3333, 1.0, 0.451], ["Ga", 0.1667, 0.1667, 0.451], ["Ga", 0.3333, 0.5, 0.451], ["Ga", 0.5, 0.8333, 0.451], ["Ga", 0.5, 0.3333, 0.451], ["Ga", 0.6667, 0.6667, 0.451], ["Ga", 0.8333, 1.0, 0.451], ["Ga", 0.6667, 0.1667, 0.451], ["Ga", 0.8333, 0.5, 0.451], ["Ga", 0.0, 0.8333, 0.451], ["Ga", 1.0, 0.3333, 0.451], ["N", 0.0, 0.5, 0.4368], ["N", 0.1667, 0.8333, 0.4368], ["N", 0.0, 0.0, 0.4368], ["N", 0.1667, 0.3333, 0.4368], ["N", 0.3333, 0.6667, 0.4368], ["N", 0.3333, 0.1667, 0.4368], ["N", 0.5, 0.5, 0.4368], ["N", 0.6667, 0.8333, 0.4368], ["N", 0.5, 0.0, 0.4368], ["N", 0.6667, 0.3333, 0.4368], ["N", 0.8333, 0.6667, 0.4368], ["N", 0.8333, 0.1667, 0.4368], ["Ga", 0.0, 0.5, 0.3932], ["Ga", 0.1667, 0.8333, 0.3932], ["Ga", 0.0, 0.0, 0.3932], ["Ga", 0.1667, 0.3333, 0.3932], ["Ga", 0.3333, 0.6667, 0.3932], ["Ga", 0.3333, 0.1667, 0.3932], ["Ga", 0.5, 0.5, 0.3932], ["Ga", 0.6667, 0.8333, 0.3932], ["Ga", 0.5, 0.0, 0.3932], ["Ga", 0.6667, 0.3333, 0.3932], ["Ga", 0.8333, 0.6667, 0.3932], ["Ga", 0.8333, 0.1667, 0.3932], ["N", 0.1667, 0.6667, 0.379], ["N", 0.3333, 1.0, 0.379], ["N", 0.1667, 0.1667, 0.379], ["N", 0.3333, 0.5, 0.379], ["N", 0.5, 0.8333, 0.379], ["N", 0.5, 0.3333, 0.379], ["N", 0.6667, 0.6667, 0.379], ["N", 0.8333, 1.0, 0.379], ["N", 0.6667, 0.1667, 0.379], ["N", 0.8333, 0.5, 0.379], ["N", 0.0, 0.8333, 0.379], ["N", 1.0, 0.3333, 0.379], ["H", 0.3333, 1.0, 0.3563], ["H", 0.1667, 0.1667, 0.3563], ["H", 0.3333, 0.5, 0.3563], ["H", 0.5, 0.8333, 0.3563], ["H", 0.6667, 0.6667, 0.3563], ["H", 0.6667, 0.1667, 0.3563], ["H", 0.8333, 0.5, 0.3563], ["H", 0.0, 0.8333, 0.3563], ["H", 1.0, 0.3333, 0.3563], ["Ga", 0.9953, 0.495, 0.0005], ["Ga", 0.1674, 0.8377, 0.0007], ["Ga", 0.0, 0.9995, 0.002], ["Ga", 0.1672, 0.3343, 0.9987], ["Ga", 0.3306, 0.6638, 0.9993], ["Ga", 0.3349, 0.1667, 0.0003], ["Ga", 0.5017, 0.4997, 0.0013], ["Ga", 0.6607, 0.8275, 0.9996], ["Ga", 0.4968, 0.9973, 0.9994], ["Ga", 0.6668, 0.3331, 0.0008], ["Ga", 0.8383, 0.6711, 0.9985], ["Ga", 0.8325, 0.1646, 0.9997], ["N", 0.1645, 0.6653, 0.0135], ["N", 0.3352, 0.0013, 0.015], ["N", 0.1681, 0.1696, 0.0143], ["N", 0.3326, 0.4993, 0.0137], ["N", 0.4956, 0.8305, 0.0139], ["N", 0.4998, 0.3323, 0.0149], ["N", 0.6686, 0.6671, 0.0143], ["N", 0.8286, 0.9965, 0.014], ["N", 0.6656, 0.1639, 0.0137], ["N", 0.8331, 0.5011, 0.0144], ["N", 0.0008, 0.8343, 0.0151], ["N", 0.9995, 0.3296, 0.014], ["Ga", 0.1666, 0.6665, 0.0573], ["Ga", 0.3338, 0.0003, 0.058], ["Ga", 0.1674, 0.1677, 0.0577], ["Ga", 0.333, 0.4999, 0.0575], ["Ga", 0.4995, 0.833, 0.0575], ["Ga", 0.5, 0.333, 0.058], ["Ga", 0.6677, 0.6672, 0.0576], ["Ga", 0.8323, 0.9994, 0.0576], ["Ga", 0.6665, 0.1661, 0.0575], ["Ga", 0.8335, 0.5007, 0.0576], ["Ga", 0.9998, 0.8328, 0.0581], ["Ga", 0.0002, 0.3327, 0.0576], ["N", 0.0, 0.5, 0.072], ["N", 0.1667, 0.8333, 0.072], ["N", 0.0, 0.0, 0.072], ["N", 0.1667, 0.3333, 0.072], ["N", 0.3333, 0.6667, 0.072], ["N", 0.3333, 0.1667, 0.072], ["N", 0.5, 0.5, 0.072], ["N", 0.6667, 0.8333, 0.072], ["N", 0.5, 0.0, 0.072], ["N", 0.6667, 0.3333, 0.072], ["N", 0.8333, 0.6667, 0.072], ["N", 0.8333, 0.1667, 0.072], ["Ga", 0.0, 0.5, 0.1156], ["Ga", 0.1667, 0.8333, 0.1156], ["Ga", 0.0, 0.0, 0.1156], ["Ga", 0.1667, 0.3333, 0.1156], ["Ga", 0.3333, 0.6667, 0.1156], ["Ga", 0.3333, 0.1667, 0.1156], ["Ga", 0.5, 0.5, 0.1156], ["Ga", 0.6667, 0.8333, 0.1156], ["Ga", 0.5, 0.0, 0.1156], ["Ga", 0.6667, 0.3333, 0.1156], ["Ga", 0.8333, 0.6667, 0.1156], ["Ga", 0.8333, 0.1667, 0.1156], ["N", 0.1667, 0.6667, 0.1298], ["N", 0.3333, 1.0, 0.1298], ["N", 0.1667, 0.1667, 0.1298], ["N", 0.3333, 0.5, 0.1298], ["N", 0.5, 0.8333, 0.1298], ["N", 0.5, 0.3333, 0.1298], ["N", 0.6667, 0.6667, 0.1298], ["N", 0.8333, 1.0, 0.1298], ["N", 0.6667, 0.1667, 0.1298], ["N", 0.8333, 0.5, 0.1298], ["N", 0.0, 0.8333, 0.1298], ["N", 1.0, 0.3333, 0.1298], ["Ga", 0.1667, 0.6667, 0.1734], ["Ga", 0.3333, 1.0, 0.1734], ["Ga", 0.1667, 0.1667, 0.1734], ["Ga", 0.3333, 0.5, 0.1734], ["Ga", 0.5, 0.8333, 0.1734], ["Ga", 0.5, 0.3333, 0.1734], ["Ga", 0.6667, 0.6667, 0.1734], ["Ga", 0.8333, 1.0, 0.1734], ["Ga", 0.6667, 0.1667, 0.1734], ["Ga", 0.8333, 0.5, 0.1734], ["Ga", 0.0, 0.8333, 0.1734], ["Ga", 1.0, 0.3333, 0.1734], ["N", 0.0, 0.5, 0.1876], ["N", 0.1667, 0.8333, 0.1876], ["N", 0.0, 0.0, 0.1876], ["N", 0.1667, 0.3333, 0.1876], ["N", 0.3333, 0.6667, 0.1876], ["N", 0.3333, 0.1667, 0.1876], ["N", 0.5, 0.5, 0.1876], ["N", 0.6667, 0.8333, 0.1876], ["N", 0.5, 0.0, 0.1876], ["N", 0.6667, 0.3333, 0.1876], ["N", 0.8333, 0.6667, 0.1876], ["N", 0.8333, 0.1667, 0.1876], ["Ga", 0.0, 0.5, 0.2312], ["Ga", 0.1667, 0.8333, 0.2312], ["Ga", 0.0, 0.0, 0.2312], ["Ga", 0.1667, 0.3333, 0.2312], ["Ga", 0.3333, 0.6667, 0.2312], ["Ga", 0.3333, 0.1667, 0.2312], ["Ga", 0.5, 0.5, 0.2312], ["Ga", 0.6667, 0.8333, 0.2312], ["Ga", 0.5, 0.0, 0.2312], ["Ga", 0.6667, 0.3333, 0.2312], ["Ga", 0.8333, 0.6667, 0.2312], ["Ga", 0.8333, 0.1667, 0.2312], ["N", 0.1667, 0.6667, 0.2454], ["N", 0.3333, 1.0, 0.2454], ["N", 0.1667, 0.1667, 0.2454], ["N", 0.3333, 0.5, 0.2454], ["N", 0.5, 0.8333, 0.2454], ["N", 0.5, 0.3333, 0.2454], ["N", 0.6667, 0.6667, 0.2454], ["N", 0.8333, 1.0, 0.2454], ["N", 0.6667, 0.1667, 0.2454], ["N", 0.8333, 0.5, 0.2454], ["N", 0.0, 0.8333, 0.2454], ["N", 1.0, 0.3333, 0.2454], ["H", 0.3333, 1.0, 0.2681], ["H", 0.1667, 0.1667, 0.2681], ["H", 0.3333, 0.5, 0.2681], ["H", 0.5, 0.8333, 0.2681], ["H", 0.6667, 0.6667, 0.2681], ["H", 0.6667, 0.1667, 0.2681], ["H", 0.8333, 0.5, 0.2681], ["H", 0.0, 0.8333, 0.2681], ["H", 1.0, 0.3333, 0.2681], ["O", 0.4895, 0.9916, 0.9575], ["Sc", 0.343, 0.5166, 0.6871], ["O", 0.8432, 0.6758, 0.958], ["O", 0.8199, 0.3169, 0.9047], ["O", 0.3097, 0.1628, 0.8438], ["O", 0.5731, 0.5034, 0.8984], ["O", 0.3247, 0.6556, 0.9569], ["Lu", 0.3917, 0.7806, 0.8057], ["Lu", 0.997, 0.3354, 0.9277], ["O", 0.6715, 0.3537, 0.6663], ["Lu", 0.8625, 0.3886, 0.8611], ["Sc", 0.8712, 0.6864, 0.7565], ["Lu", 0.5354, 0.6257, 0.8632], ["O", 0.4372, 0.6686, 0.9002], ["O", 0.8317, 0.1617, 0.9573], ["O", 0.1088, 0.5283, 0.8988], ["O", 0.1786, 0.4925, 0.7193], ["O", 0.8355, 0.8519, 0.7373], ["O", 0.7463, 0.1764, 0.7788], ["O", 0.4044, 0.9818, 0.7932], ["O", 0.2874, 0.3057, 0.8996], ["Lu", 0.1844, 0.6813, 0.7319], ["O", 0.8727, 0.5778, 0.8411], ["Lu", 0.5043, 0.8389, 0.6922], ["O", 0.3222, 0.1539, 0.9595], ["O", 0.1769, 0.3392, 0.9558], ["O", 0.9945, 0.0056, 0.6659], ["Sc", 0.322, 0.0027, 0.9309], ["Lu", 0.726, 0.982, 0.7577], ["O", 0.1734, 0.0202, 0.9084], ["Lu", 0.6698, 0.1706, 0.6889], ["O", 0.6747, 0.011, 0.7151], ["Sc", 0.1651, 0.1555, 0.9389], ["O", 0.6428, 0.8277, 0.9584], ["O", 0.6575, 0.9829, 0.9085], ["O", 0.3421, 0.6732, 0.6649], ["O", 0.0371, 0.9614, 0.8417], ["Lu", 0.1462, 0.6675, 0.9389], ["Sc", 0.218, 0.3752, 0.7486], ["Lu", 0.5945, 0.1341, 0.8168], ["Lu", 0.8551, 0.8419, 0.8181], ["O", 0.1608, 0.8331, 0.6648], ["O", 0.3937, 0.4653, 0.7728], ["O", 0.0088, 0.427, 0.8249], ["O", 0.5329, 0.2023, 0.7219], ["O", 0.1331, 0.2614, 0.7864], ["O", 0.8011, 0.1654, 0.8424], ["Sc", 0.6874, 0.9845, 0.8646], ["Lu", 0.3756, 0.0619, 0.7526], ["O", 0.503, 0.4504, 0.8366], ["O", 0.3149, 0.8276, 0.9101], ["Lu", 0.5661, 0.6344, 0.7557], ["O", 0.3321, 0.3515, 0.7152], ["O", 0.9944, 0.6747, 0.7248], ["O", 0.5109, 0.4995, 0.9603], ["Lu", 0.2732, 0.6897, 0.8728], ["Sc", 0.3025, 0.9777, 0.6867], ["Lu", 0.7117, 0.338, 0.753], ["Lu", 0.8237, 0.8467, 0.6885], ["O", 0.9996, 0.0147, 0.9615], ["O", 0.8341, 0.3468, 0.7152], ["O", 0.8519, 0.5123, 0.7789], ["O", 0.5563, 0.8067, 0.7748], ["Lu", 0.0369, 0.6158, 0.8084], ["O", 0.001, 0.4974, 0.6658], ["O", 0.8837, 0.0124, 0.7905], ["Lu", 0.472, 0.2978, 0.8765], ["O", 0.0182, 0.8276, 0.7864], ["O", 0.6674, 0.3342, 0.9599], ["O", 0.1802, 0.8478, 0.9601], ["O", 0.489, 0.6636, 0.7149], ["O", 0.0007, 0.4808, 0.9597], ["Lu", 0.827, 0.9854, 0.9367], ["O", 0.1684, 0.3384, 0.6653], ["O", 0.4881, 0.0039, 0.6654], ["O", 0.4871, 0.1584, 0.9063], ["Lu", 0.6886, 0.4778, 0.8153], ["O", 0.6891, 0.5161, 0.7276], ["Lu", 0.8636, 0.5408, 0.6902], ["O", 0.201, 0.0302, 0.7218], ["Lu", 0.1662, 0.1635, 0.6911], ["O", 0.721, 0.6613, 0.7895], ["O", 0.9896, 0.1399, 0.9067], ["O", 0.343, 0.1698, 0.6669], ["Lu", 0.9381, 0.2318, 0.8046], ["O", 0.5245, 0.9434, 0.8413], ["Lu", 0.3503, 0.3042, 0.8044], ["Lu", 0.1276, 0.114, 0.8751], ["O", 0.825, 0.6819, 0.6654], ["O", 0.3517, 0.8836, 0.7209], ["Lu", 0.2094, 0.9609, 0.8199], ["O", 0.6644, 0.8451, 0.6639], ["O", 0.8395, 0.1844, 0.6643], ["O", 0.2478, 0.1019, 0.7817], ["O", 0.2068, 0.6641, 0.7766], ["Lu", 0.6819, 0.5086, 0.9384], ["Lu", 0.6537, 0.1735, 0.932], ["Lu", 0.5185, 0.3671, 0.6957], ["O", 0.6472, 0.3043, 0.8468], ["Lu", 0.3694, 0.4869, 0.9286], ["O", 0.0462, 0.1906, 0.7271], ["Lu", 0.9991, 0.3334, 0.6926], ["Lu", 0.0542, 0.0384, 0.7601], ["O", 0.3768, 0.6377, 0.8394], ["Sc", 0.4862, 0.8259, 0.9327], ["O", 0.7144, 0.8229, 0.8531], ["O", 0.2083, 0.773, 0.8351], ["O", 0.4858, 0.4913, 0.6642], ["O", 0.5465, 0.2861, 0.7871]]}, "structure_after_r2scan": {"lattice_angstrom": [[9.567, 5.524, 0.0], [-9.567, 5.524, 0.0], [0.0, 0.0, 44.936]], "sites_fractional": [["Ga", 0.0028, 0.5009, 0.6248], ["Ga", 0.1625, 0.8308, 0.6243], ["Ga", 0.999, 0.0002, 0.6243], ["Ga", 0.1672, 0.3346, 0.6235], ["Ga", 0.3319, 0.6683, 0.6241], ["Ga", 0.3366, 0.1682, 0.6247], ["Ga", 0.5001, 0.5013, 0.6238], ["Ga", 0.6649, 0.8346, 0.6233], ["Ga", 0.4971, 0.9998, 0.6234], ["Ga", 0.6684, 0.338, 0.6247], ["Ga", 0.832, 0.6701, 0.6243], ["Ga", 0.8352, 0.1674, 0.6237], ["N", 0.166, 0.6669, 0.6098], ["N", 0.3311, 0.0002, 0.6101], ["N", 0.1684, 0.1671, 0.6108], ["N", 0.3331, 0.5014, 0.6098], ["N", 0.4987, 0.8349, 0.6096], ["N", 0.501, 0.3341, 0.6101], ["N", 0.6655, 0.6677, 0.6097], ["N", 0.8337, 0.0008, 0.6096], ["N", 0.6661, 0.1687, 0.6108], ["N", 0.8354, 0.5035, 0.6108], ["N", 0.9984, 0.8345, 0.6098], ["N", 0.0013, 0.3346, 0.6096], ["Ga", 0.1666, 0.6666, 0.5667], ["Ga", 0.3328, 0.0, 0.5667], ["Ga", 0.167, 0.1666, 0.5669], ["Ga", 0.3333, 0.5004, 0.5666], ["Ga", 0.4997, 0.8334, 0.5664], ["Ga", 0.5001, 0.3332, 0.5667], ["Ga", 0.6667, 0.6667, 0.5665], ["Ga", 0.8336, 0.0002, 0.5665], ["Ga", 0.6666, 0.1671, 0.5669], ["Ga", 0.8339, 0.5007, 0.567], ["Ga", 0.9998, 0.8335, 0.5666], ["Ga", 0.0003, 0.3339, 0.5665], ["N", 0.0, 0.5, 0.5523], ["N", 0.1667, 0.8333, 0.5523], ["N", 0.0, 0.0, 0.5523], ["N", 0.1667, 0.3333, 0.5523], ["N", 0.3333, 0.6667, 0.5523], ["N", 0.3333, 0.1667, 0.5523], ["N", 0.5, 0.5, 0.5523], ["N", 0.6667, 0.8333, 0.5523], ["N", 0.5, 0.0, 0.5523], ["N", 0.6667, 0.3333, 0.5523], ["N", 0.8333, 0.6667, 0.5523], ["N", 0.8333, 0.1667, 0.5523], ["Ga", 0.0, 0.5, 0.5088], ["Ga", 0.1667, 0.8333, 0.5088], ["Ga", 0.0, 0.0, 0.5088], ["Ga", 0.1667, 0.3333, 0.5088], ["Ga", 0.3333, 0.6667, 0.5088], ["Ga", 0.3333, 0.1667, 0.5088], ["Ga", 0.5, 0.5, 0.5088], ["Ga", 0.6667, 0.8333, 0.5088], ["Ga", 0.5, 0.0, 0.5088], ["Ga", 0.6667, 0.3333, 0.5088], ["Ga", 0.8333, 0.6667, 0.5088], ["Ga", 0.8333, 0.1667, 0.5088], ["N", 0.1667, 0.6667, 0.4945], ["N", 0.3333, 1.0, 0.4945], ["N", 0.1667, 0.1667, 0.4945], ["N", 0.3333, 0.5, 0.4945], ["N", 0.5, 0.8333, 0.4945], ["N", 0.5, 0.3333, 0.4945], ["N", 0.6667, 0.6667, 0.4945], ["N", 0.8333, 1.0, 0.4945], ["N", 0.6667, 0.1667, 0.4945], ["N", 0.8333, 0.5, 0.4945], ["N", 0.0, 0.8333, 0.4945], ["N", 1.0, 0.3333, 0.4945], ["Ga", 0.1667, 0.6667, 0.451], ["Ga", 0.3333, 1.0, 0.451], ["Ga", 0.1667, 0.1667, 0.451], ["Ga", 0.3333, 0.5, 0.451], ["Ga", 0.5, 0.8333, 0.451], ["Ga", 0.5, 0.3333, 0.451], ["Ga", 0.6667, 0.6667, 0.451], ["Ga", 0.8333, 1.0, 0.451], ["Ga", 0.6667, 0.1667, 0.451], ["Ga", 0.8333, 0.5, 0.451], ["Ga", 0.0, 0.8333, 0.451], ["Ga", 1.0, 0.3333, 0.451], ["N", 0.0, 0.5, 0.4368], ["N", 0.1667, 0.8333, 0.4368], ["N", 0.0, 0.0, 0.4368], ["N", 0.1667, 0.3333, 0.4368], ["N", 0.3333, 0.6667, 0.4368], ["N", 0.3333, 0.1667, 0.4368], ["N", 0.5, 0.5, 0.4368], ["N", 0.6667, 0.8333, 0.4368], ["N", 0.5, 0.0, 0.4368], ["N", 0.6667, 0.3333, 0.4368], ["N", 0.8333, 0.6667, 0.4368], ["N", 0.8333, 0.1667, 0.4368], ["Ga", 0.0, 0.5, 0.3932], ["Ga", 0.1667, 0.8333, 0.3932], ["Ga", 0.0, 0.0, 0.3932], ["Ga", 0.1667, 0.3333, 0.3932], ["Ga", 0.3333, 0.6667, 0.3932], ["Ga", 0.3333, 0.1667, 0.3932], ["Ga", 0.5, 0.5, 0.3932], ["Ga", 0.6667, 0.8333, 0.3932], ["Ga", 0.5, 0.0, 0.3932], ["Ga", 0.6667, 0.3333, 0.3932], ["Ga", 0.8333, 0.6667, 0.3932], ["Ga", 0.8333, 0.1667, 0.3932], ["N", 0.1667, 0.6667, 0.379], ["N", 0.3333, 1.0, 0.379], ["N", 0.1667, 0.1667, 0.379], ["N", 0.3333, 0.5, 0.379], ["N", 0.5, 0.8333, 0.379], ["N", 0.5, 0.3333, 0.379], ["N", 0.6667, 0.6667, 0.379], ["N", 0.8333, 1.0, 0.379], ["N", 0.6667, 0.1667, 0.379], ["N", 0.8333, 0.5, 0.379], ["N", 0.0, 0.8333, 0.379], ["N", 1.0, 0.3333, 0.379], ["H", 0.3333, 1.0, 0.3563], ["H", 0.1667, 0.1667, 0.3563], ["H", 0.3333, 0.5, 0.3563], ["H", 0.5, 0.8333, 0.3563], ["H", 0.6667, 0.6667, 0.3563], ["H", 0.6667, 0.1667, 0.3563], ["H", 0.8333, 0.5, 0.3563], ["H", 0.0, 0.8333, 0.3563], ["H", 1.0, 0.3333, 0.3563], ["Ga", 0.9963, 0.4946, 0.0006], ["Ga", 0.1683, 0.8373, 0.0008], ["Ga", 0.0018, 0.9998, 0.0021], ["Ga", 0.1685, 0.3339, 0.999], ["Ga", 0.3338, 0.6644, 0.0], ["Ga", 0.3359, 0.1661, 0.0006], ["Ga", 0.5013, 0.4993, 0.0006], ["Ga", 0.6628, 0.8283, 0.0001], ["Ga", 0.4983, 0.9979, 0.9996], ["Ga", 0.6677, 0.3331, 0.0009], ["Ga", 0.8372, 0.6702, 0.9985], ["Ga", 0.8336, 0.1643, 0.9998], ["N", 0.1662, 0.665, 0.0136], ["N", 0.3362, 0.0009, 0.0151], ["N", 0.1696, 0.1694, 0.0145], ["N", 0.3336, 0.4988, 0.014], ["N", 0.4979, 0.8318, 0.0142], ["N", 0.5008, 0.3329, 0.0147], ["N", 0.6678, 0.6659, 0.0143], ["N", 0.8307, 0.997, 0.0142], ["N", 0.667, 0.1644, 0.0138], ["N", 0.8341, 0.5011, 0.0144], ["N", 0.0012, 0.8335, 0.0149], ["N", 0.0007, 0.3294, 0.0141], ["Ga", 0.1667, 0.6665, 0.0573], ["Ga", 0.334, 0.0003, 0.058], ["Ga", 0.1675, 0.1677, 0.0577], ["Ga", 0.3332, 0.4997, 0.0576], ["Ga", 0.4997, 0.8333, 0.0576], ["Ga", 0.5, 0.3333, 0.0578], ["Ga", 0.6673, 0.6668, 0.0575], ["Ga", 0.8325, 0.9996, 0.0576], ["Ga", 0.6666, 0.1661, 0.0574], ["Ga", 0.8335, 0.5008, 0.0576], ["Ga", 0.9997, 0.8327, 0.0579], ["Ga", 0.0003, 0.3326, 0.0576], ["N", 0.0, 0.5, 0.072], ["N", 0.1667, 0.8333, 0.072], ["N", 0.0, 0.0, 0.072], ["N", 0.1667, 0.3333, 0.072], ["N", 0.3333, 0.6667, 0.072], ["N", 0.3333, 0.1667, 0.072], ["N", 0.5, 0.5, 0.072], ["N", 0.6667, 0.8333, 0.072], ["N", 0.5, 0.0, 0.072], ["N", 0.6667, 0.3333, 0.072], ["N", 0.8333, 0.6667, 0.072], ["N", 0.8333, 0.1667, 0.072], ["Ga", 0.0, 0.5, 0.1156], ["Ga", 0.1667, 0.8333, 0.1156], ["Ga", 0.0, 0.0, 0.1156], ["Ga", 0.1667, 0.3333, 0.1156], ["Ga", 0.3333, 0.6667, 0.1156], ["Ga", 0.3333, 0.1667, 0.1156], ["Ga", 0.5, 0.5, 0.1156], ["Ga", 0.6667, 0.8333, 0.1156], ["Ga", 0.5, 0.0, 0.1156], ["Ga", 0.6667, 0.3333, 0.1156], ["Ga", 0.8333, 0.6667, 0.1156], ["Ga", 0.8333, 0.1667, 0.1156], ["N", 0.1667, 0.6667, 0.1298], ["N", 0.3333, 1.0, 0.1298], ["N", 0.1667, 0.1667, 0.1298], ["N", 0.3333, 0.5, 0.1298], ["N", 0.5, 0.8333, 0.1298], ["N", 0.5, 0.3333, 0.1298], ["N", 0.6667, 0.6667, 0.1298], ["N", 0.8333, 1.0, 0.1298], ["N", 0.6667, 0.1667, 0.1298], ["N", 0.8333, 0.5, 0.1298], ["N", 0.0, 0.8333, 0.1298], ["N", 1.0, 0.3333, 0.1298], ["Ga", 0.1667, 0.6667, 0.1734], ["Ga", 0.3333, 1.0, 0.1734], ["Ga", 0.1667, 0.1667, 0.1734], ["Ga", 0.3333, 0.5, 0.1734], ["Ga", 0.5, 0.8333, 0.1734], ["Ga", 0.5, 0.3333, 0.1734], ["Ga", 0.6667, 0.6667, 0.1734], ["Ga", 0.8333, 1.0, 0.1734], ["Ga", 0.6667, 0.1667, 0.1734], ["Ga", 0.8333, 0.5, 0.1734], ["Ga", 0.0, 0.8333, 0.1734], ["Ga", 1.0, 0.3333, 0.1734], ["N", 0.0, 0.5, 0.1876], ["N", 0.1667, 0.8333, 0.1876], ["N", 0.0, 0.0, 0.1876], ["N", 0.1667, 0.3333, 0.1876], ["N", 0.3333, 0.6667, 0.1876], ["N", 0.3333, 0.1667, 0.1876], ["N", 0.5, 0.5, 0.1876], ["N", 0.6667, 0.8333, 0.1876], ["N", 0.5, 0.0, 0.1876], ["N", 0.6667, 0.3333, 0.1876], ["N", 0.8333, 0.6667, 0.1876], ["N", 0.8333, 0.1667, 0.1876], ["Ga", 0.0, 0.5, 0.2312], ["Ga", 0.1667, 0.8333, 0.2312], ["Ga", 0.0, 0.0, 0.2312], ["Ga", 0.1667, 0.3333, 0.2312], ["Ga", 0.3333, 0.6667, 0.2312], ["Ga", 0.3333, 0.1667, 0.2312], ["Ga", 0.5, 0.5, 0.2312], ["Ga", 0.6667, 0.8333, 0.2312], ["Ga", 0.5, 0.0, 0.2312], ["Ga", 0.6667, 0.3333, 0.2312], ["Ga", 0.8333, 0.6667, 0.2312], ["Ga", 0.8333, 0.1667, 0.2312], ["N", 0.1667, 0.6667, 0.2454], ["N", 0.3333, 1.0, 0.2454], ["N", 0.1667, 0.1667, 0.2454], ["N", 0.3333, 0.5, 0.2454], ["N", 0.5, 0.8333, 0.2454], ["N", 0.5, 0.3333, 0.2454], ["N", 0.6667, 0.6667, 0.2454], ["N", 0.8333, 1.0, 0.2454], ["N", 0.6667, 0.1667, 0.2454], ["N", 0.8333, 0.5, 0.2454], ["N", 0.0, 0.8333, 0.2454], ["N", 1.0, 0.3333, 0.2454], ["H", 0.3333, 1.0, 0.2681], ["H", 0.1667, 0.1667, 0.2681], ["H", 0.3333, 0.5, 0.2681], ["H", 0.5, 0.8333, 0.2681], ["H", 0.6667, 0.6667, 0.2681], ["H", 0.6667, 0.1667, 0.2681], ["H", 0.8333, 0.5, 0.2681], ["H", 0.0, 0.8333, 0.2681], ["H", 1.0, 0.3333, 0.2681], ["O", 0.4942, 0.9935, 0.9577], ["Sc", 0.343, 0.5113, 0.6868], ["O", 0.8345, 0.6732, 0.9582], ["O", 0.8293, 0.3249, 0.9052], ["O", 0.3028, 0.1536, 0.8439], ["O", 0.5704, 0.4961, 0.8974], ["O", 0.3347, 0.6584, 0.9578], ["Lu", 0.3889, 0.7656, 0.8052], ["Lu", 0.0025, 0.3325, 0.9282], ["O", 0.6727, 0.3497, 0.6665], ["Lu", 0.8469, 0.3639, 0.8601], ["Sc", 0.8742, 0.6787, 0.7571], ["Lu", 0.5386, 0.6178, 0.8624], ["O", 0.4553, 0.6787, 0.8997], ["O", 0.8337, 0.1599, 0.9576], ["O", 0.149, 0.5218, 0.9033], ["O", 0.1789, 0.4868, 0.7191], ["O", 0.8361, 0.8458, 0.7379], ["O", 0.7457, 0.1663, 0.7786], ["O", 0.3987, 0.9656, 0.7926], ["O", 0.2865, 0.2991, 0.8999], ["Lu", 0.1854, 0.6739, 0.7327], ["O", 0.8663, 0.5571, 0.8415], ["Lu", 0.5028, 0.8325, 0.6925], ["O", 0.3238, 0.1504, 0.9599], ["O", 0.1793, 0.3376, 0.9564], ["O", 0.9948, 0.0017, 0.6658], ["Sc", 0.324, 0.9998, 0.931], ["Lu", 0.726, 0.9697, 0.7574], ["O", 0.174, 0.016, 0.9086], ["Lu", 0.6698, 0.1642, 0.6887], ["O", 0.6732, 0.004, 0.7154], ["Sc", 0.1711, 0.1564, 0.9387], ["O", 0.6477, 0.8313, 0.9591], ["O", 0.6625, 0.9853, 0.9086], ["O", 0.3421, 0.6688, 0.6649], ["O", 0.0328, 0.9429, 0.8434], ["Lu", 0.1572, 0.6652, 0.94], ["Sc", 0.2186, 0.3704, 0.7484], ["Lu", 0.5885, 0.1173, 0.8158], ["Lu", 0.8545, 0.8326, 0.818], ["O", 0.1597, 0.8301, 0.6646], ["O", 0.3934, 0.4577, 0.7728], ["O", 0.008, 0.4103, 0.8269], ["O", 0.5332, 0.1959, 0.7217], ["O", 0.1318, 0.2518, 0.7858], ["O", 0.7925, 0.1481, 0.8417], ["Sc", 0.6792, 0.9695, 0.8647], ["Lu", 0.3758, 0.0552, 0.7526], ["O", 0.5015, 0.4393, 0.836], ["O", 0.3196, 0.8267, 0.9104], ["Lu", 0.5678, 0.623, 0.7552], ["O", 0.3329, 0.3469, 0.7151], ["O", 0.9955, 0.6661, 0.7254], ["O", 0.5042, 0.4963, 0.9595], ["Lu", 0.2834, 0.6884, 0.8734], ["Sc", 0.3023, 0.9719, 0.6868], ["Lu", 0.712, 0.3284, 0.7528], ["Lu", 0.8242, 0.8436, 0.6886], ["O", 0.0043, 0.017, 0.9618], ["O", 0.8351, 0.3407, 0.7152], ["O", 0.8519, 0.5011, 0.7792], ["O", 0.5577, 0.7961, 0.7753], ["Lu", 0.0346, 0.5979, 0.8097], ["O", 0.0013, 0.4927, 0.6658], ["O", 0.8849, 0.0038, 0.7909], ["Lu", 0.4665, 0.2888, 0.8764], ["O", 0.0183, 0.8172, 0.7872], ["O", 0.6674, 0.3323, 0.9601], ["O", 0.184, 0.8452, 0.9605], ["O", 0.4867, 0.6578, 0.7154], ["O", 0.0039, 0.48, 0.96], ["Lu", 0.8315, 0.9834, 0.9367], ["O", 0.1694, 0.3337, 0.6653], ["O", 0.4874, 0.9982, 0.6654], ["O", 0.4894, 0.1562, 0.9066], ["Lu", 0.6852, 0.4638, 0.8148], ["O", 0.6884, 0.5093, 0.7282], ["Lu", 0.8654, 0.5369, 0.6903], ["O", 0.2014, 0.0258, 0.722], ["Lu", 0.1673, 0.1584, 0.6909], ["O", 0.721, 0.6503, 0.7898], ["O", 0.9911, 0.1379, 0.9067], ["O", 0.3437, 0.1648, 0.667], ["Lu", 0.9356, 0.2188, 0.8045], ["O", 0.5146, 0.9282, 0.8418], ["Lu", 0.3466, 0.2929, 0.8041], ["Lu", 0.1236, 0.1057, 0.8751], ["O", 0.8262, 0.6786, 0.6657], ["O", 0.3513, 0.8772, 0.7213], ["Lu", 0.2039, 0.9469, 0.8201], ["O", 0.6644, 0.8406, 0.6641], ["O", 0.8402, 0.1793, 0.6642], ["O", 0.2449, 0.0902, 0.7821], ["O", 0.2023, 0.6456, 0.7772], ["Lu", 0.6764, 0.5039, 0.938], ["Lu", 0.6583, 0.1743, 0.9317], ["Lu", 0.5191, 0.3618, 0.696], ["O", 0.6362, 0.2845, 0.8461], ["Lu", 0.3623, 0.4879, 0.927], ["O", 0.0468, 0.1852, 0.7267], ["Lu", 0.9999, 0.328, 0.6926], ["Lu", 0.0551, 0.0331, 0.7595], ["O", 0.377, 0.6271, 0.8395], ["Sc", 0.494, 0.8286, 0.9331], ["O", 0.7148, 0.8152, 0.8528], ["O", 0.2045, 0.7593, 0.8355], ["O", 0.4869, 0.4868, 0.6643], ["O", 0.5428, 0.2708, 0.7865]]}, "definitions": "The barrier for holes is the channel's valence edge less the insulator's, and that for electrons is the insulator's conduction edge less the channel's. By our own rule, the glass's valence edge passes over one filled level for every 20 anions, which in oxides usually puts it 0.2 to 0.7 eV under the highest, and with nitrogen can put it further. Its conduction edge passes over up to as many empty levels that are spread over fewer than ten atoms.", "run_times": ["r²SCAN and HSE06 on the channel's crystal (4 atoms): 11 s on 16 vCPUs (Intel Xeon).", "melt, quench and vibrations of the glass with PET-MAD, 6 runs (100 atoms): 2,195 to 3,966 s each on 4 vCPUs (AMD EPYC).", "r²SCAN relaxation of the glass in the DFT code, 6 runs (100 atoms): 201 to 616 s each on 16 vCPUs (AMD EPYC, Intel Xeon).", "levels of the glass in the DFT code, once with HSE06 and twice with dielectric-dependent PBE0, 6 runs (100 atoms): 675 to 823 s each on 16 vCPUs (Intel Xeon).", "melt and quench of the insulator on the channel with PET-MAD, 10 runs (277 atoms): 797 to 1,746 s each on 16 vCPUs (AMD EPYC, Intel Xeon).", "r²SCAN relaxation of the stack in the DFT code, 10 runs (367 atoms): 353 to 829 s each on 16 vCPUs (AMD EPYC, Intel Xeon)."]}